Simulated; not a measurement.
{"title": "H* + H* → H₂(g), at two top atoms that face each other across a trough (In–H and N–H) on InN(10-10)", "sort": "recombinative desorption", "process": "epitaxy on InN from the vapour, or its doping, pretreatment or contamination", "equation": "H* + H* → H₂(g)", "surface": "InN(10-10): the unreconstructed m-plane. It is clean but for the reacting site. The site is two top atoms that face each other across a trough (In and N), which each bear H. In the equation, * marks a group on the surface.", "series": [{"series": "recombinative desorption, as the crystal changes (reaction: H* + H* → H₂(g); face: (10-10); cover of the other sites: none; site: two top atoms that face each other across a trough)", "what_changes": "the crystal", "here": "InN, at two top atoms that face each other across a trough (In–H and N–H)"}, {"series": "recombinative desorption, as the site changes (reaction: H* + H* → H₂(g); crystal: InN; face: (10-10); cover of the other sites: none)", "what_changes": "the site", "here": "at two top atoms that face each other across a trough (In–H and N–H)"}, {"series": "recombinative desorption, as the reaction changes (crystal: InN; face: (10-10); cover of the other sites: none; site: two top atoms that face each other across a trough)", "what_changes": "the reaction", "here": "H* + H* → H₂(g), at two top atoms that face each other across a trough (In–H and N–H)"}], "method": {"slab": "The slab has 6 atomic layers, and was built at the bulk's r²SCAN+rVV10 lattice constants. Its lowest two layers are held, as is the underside's ending of H. The top's reconstruction and cover were chosen, and weren't tested against others. For this record DFT relaxed all but the 48 held atoms of the slab's 114 (In₄₈N₄₈H₁₈), in a periodic cell of 14.15 by 11.41 Å at 90° (1.61 nm²) that is 22.5 Å high.", "dft": "Plane-wave PAW DFT in our DFT code, with a cutoff of 510 eV (around which the plane waves fade out), a 2×2 mesh of k-points shifted from Γ by 0.5 and 0.5 of a step, Gaussian smearing of 0.02 eV and a dipole correction. Each gas is one molecule in a box, at the same cutoff. Structures were converged on r²SCAN+rVV10's own forces, to 0.03 eV/Å unless a doubt says otherwise, by our optimiser, in which a learned potential only chooses the next point. Each energy is then a single point with a search for lower electronic states, magnetic ones included. The values in HSE06-D3(BJ), rev-vdW-DF2 and RPBE are such single points on r²SCAN+rVV10's structures, and not those methods' own minima or saddles. RPBE has no dispersion term, so can put a state that dispersion binds, as it does a large adsorbed molecule, far too high.", "search": "Paths were searched with the potential PET-MAD (PET-MAD-S 1.6, learned from r²SCAN without spin), with D3(BJ) added. From 1 choice of reacting atoms it relaxed 95 poses with the bonds half made, tried to climb from 1 of them to saddles, and drove the bonds from 10 other starts, and found 11 paths, repeats included. One of the lowest paths was then tried in DFT. Each saddle has a negative curvature in DFT, and was followed down on both sides. A lower path, or another reaction altogether, may exist.", "zero_point_terms": "They are harmonic, from the vibrations of 10 atoms at and around the reacting bonds, with all the others held. Each is for r²SCAN+rVV10's own states, and needn't suit a method whose value is between others.", "warnings": "The optimiser's points go through the program's interface for dynamics, which can warn of a trajectory's energy whenever the search jumps to an unrelated structure. A real change of electronic state at a given structure shows against its single point, and is then listed as a doubt."}, "known_errors": ["This sort of step missed our check against measurements. Against 6 measured barriers to the desorption of H₂ from Si, Ge and diamond, and of HCl and HBr from Ge, with zero-point terms added and the lowest of our mechanisms for each, r²SCAN+rVV10 was off by 0.33 eV on average (15% of their mean size), and too high in 4. On the same structures the error was 0.34 eV (15%) in HSE06-D3(BJ), 0.43 eV (19%) in rev-vdW-DF2, 0.49 eV (21%) in RPBE. Of 8 differences over 0.3 eV between those cases, r²SCAN+rVV10 had the right sign in 8, and was off by 0.63 eV (39%) on average. Most of the references rest on desorption peaks with an assumed prefactor, and are uncertain by about 15%. The largest misses, on diamond, are each for one mechanism. ", "In 94 random steps of this kind, a second search with two to four times the tries found a path more than 0.1 eV lower, or one with no barrier, in 6, where barriers averaged 1.0 eV. Six slower ones hadn't ended, and neither search can find a mechanism that wasn't among its routes.", "On our structures, mostly of non-metals, VASP's single points repeated 133 of r²SCAN+rVV10's barriers to 0.008 eV on average (1% of their mean size), and 159 reaction energies to 0.012 eV (1%). A finer k-mesh moved such values by under 0.01 eV on average (under 1%), and by 0.17 eV at most.", "Energies are electronic ones, extrapolated to no smearing, with no zero-point, thermal or entropy terms and no spin–orbit coupling. They hold for this slab and coverage, and the slab's size wasn't varied for this case."], "reacting_bonds": {"site_and_mechanism": "the two groups join and leave", "bonds_to_form": ["H113–H114"], "bonds_to_break": ["In2–H113", "N14–H114"]}, "outcome": "One saddle was found on the path. The path's largest rise is from the surface before the step to the products apart.", "values": [{"quantity": "barrier", "definition": "The energy of the saddle less that of the surface before the step.", "eV": {"r²SCAN+rVV10": 1.53, "HSE06-D3(BJ)": 1.62, "rev-vdW-DF2": 1.42, "RPBE": 1.48}, "agreement": "The slab's 3 methods with dispersion span 0.20 eV, or 13% of r²SCAN+rVV10's value.", "zero_point_term_to_add_eV": {"r²SCAN+rVV10": -0.09}}, {"quantity": "reverse barrier", "definition": "The energy of the saddle less that of the path's end.", "eV": {"r²SCAN+rVV10": 0.05, "HSE06-D3(BJ)": 0.06, "rev-vdW-DF2": 0.07, "RPBE": 0.13}, "agreement": "The slab's 3 methods with dispersion span 0.02 eV.", "zero_point_term_to_add_eV": {"r²SCAN+rVV10": 0.0}}, {"quantity": "largest rise", "definition": "Each method's own largest rise from one state to a later one, between the reactants and the products, among the states that it calculated. In r²SCAN+rVV10 it's from the surface before the step to the products apart.", "eV": {"r²SCAN+rVV10": 1.63, "HSE06-D3(BJ)": 1.73, "rev-vdW-DF2": 1.44, "RPBE": 1.48}, "agreement": "The slab's 3 methods with dispersion span 0.29 eV, or 18% of r²SCAN+rVV10's value.", "zero_point_term_to_add_eV": {"r²SCAN+rVV10": -0.19}}, {"quantity": "reaction energy", "definition": "The energy of the products apart less that of the surface before the step. It's negative where the step releases energy. The surface after is the lowest of 2 relaxed forms.", "eV": {"r²SCAN+rVV10": 1.63, "HSE06-D3(BJ)": 1.73, "rev-vdW-DF2": 1.44, "RPBE": 1.31}, "agreement": "The slab's 3 methods with dispersion agree on the sign, and span 0.29 eV, or 18% of r²SCAN+rVV10's value. RPBE, without dispersion, has the same sign as r²SCAN+rVV10.", "zero_point_term_to_add_eV": {"r²SCAN+rVV10": -0.19}}, {"quantity": "reaction energy before anything leaves", "definition": "The energy of the path's end less that of the surface before the step.", "eV": {"r²SCAN+rVV10": 1.48, "HSE06-D3(BJ)": 1.56, "rev-vdW-DF2": 1.35, "RPBE": 1.35}, "agreement": "The slab's 3 methods with dispersion agree on the sign, and span 0.21 eV, or 14% of r²SCAN+rVV10's value. RPBE, without dispersion, has the same sign as r²SCAN+rVV10.", "zero_point_term_to_add_eV": {"r²SCAN+rVV10": -0.1}}, {"quantity": "desorption energy of what leaves", "definition": "The energy of the products apart less that of the path's end. It includes the surface's relaxation afterwards, and no barrier to it was searched for.", "eV": {"r²SCAN+rVV10": 0.15, "HSE06-D3(BJ)": 0.17, "rev-vdW-DF2": 0.09, "RPBE": -0.04}, "agreement": "The slab's 3 methods with dispersion agree on the sign, and span 0.08 eV, or 53% of r²SCAN+rVV10's value. RPBE, without dispersion, has the opposite sign to r²SCAN+rVV10.", "zero_point_term_to_add_eV": {"r²SCAN+rVV10": -0.09}}], "rate_constants": {"about": "log₁₀ of rates in s⁻¹ over one saddle at one site, by harmonic transition-state theory. Each takes its method's energies, and r²SCAN+rVV10's quantum vibrations of the atoms that the zero-point terms cover, with those under 50 cm⁻¹ raised to that. The spread is that of the methods with dispersion. It isn't the whole error, since tunnelling, other paths, anharmonic motion and the other atoms' entropy are left out. None is given where a barrier is too low for the theory, or from a molecule that the method binds by under 3kT. They haven't been checked against measurements, and aren't rates of growth or etching.", "tables": [{"of": "From the surface before the step over the saddle.", "rates": [{"celsius": 400, "log10_per_second": {"r²SCAN+rVV10": 2.0, "HSE06-D3(BJ)": 1.3, "rev-vdW-DF2": 2.9, "RPBE": 2.5}, "spread_in_decades": 1.6}, {"celsius": 550, "log10_per_second": {"r²SCAN+rVV10": 4.0, "HSE06-D3(BJ)": 3.5, "rev-vdW-DF2": 4.7, "RPBE": 4.4}, "spread_in_decades": 1.2}, {"celsius": 700, "log10_per_second": {"r²SCAN+rVV10": 5.4, "HSE06-D3(BJ)": 4.9, "rev-vdW-DF2": 6.0, "RPBE": 5.7}, "spread_in_decades": 1.1}]}]}, "states": {"about": "All of these are r²SCAN+rVV10's, unless a key names another method. An atom's number is its place in the cell, and a bonded neighbour is any atom within about 1.3 times the sum of the covalent radii, which at a saddle can be a mere contact. Energies count from the surface before the step, with any arriving gas far away. An imaginary wavenumber is from DFT's curvature along a direction that the optimiser's model gave, so its size is a lower limit. Stiff vibrations are the harmonic ones above 1300 cm⁻¹, of the atoms around the reacting bonds alone. A slab's gap and edges are those of the whole thin slab at its k-points, surface states and underside included, so they aren't the material's own. Those points omit Γ, so they can overstate even the slab's gap, and serve only to compare states. Where a molecule has no bound empty level, its LUMO is a state of its box. The dipole is the whole cell's, and is positive where its positive end is on top.", "in_order": [{"state": "the surface before the step", "is": "a minimum", "energy_eV": 0.0, "lengths_Å": {"H113–H114": 2.61, "In2–H113": 1.74, "N14–H114": 1.02}, "stiff_vibrations_per_cm": [1701, 3444], "bonded_neighbours_Å": {"In2": "H113 1.74, N6 2.09, N23 2.24, N22 2.24", "N14": "H114 1.02, In10 2.11, In19 2.20, In18 2.20", "H113": "In2 1.74", "H114": "N14 1.02"}, "bader_charges_e": {"In2": 1.41, "N14": -1.4, "H113": -0.38, "H114": 0.37}, "gap_eV": {"r²SCAN+rVV10": 0.9, "HSE06-D3(BJ)": 1.51}, "band_edges_from_the_vacuum_eV": {"r²SCAN+rVV10": {"highest_filled": -5.1, "lowest_empty": -4.19}, "HSE06-D3(BJ)": {"highest_filled": -5.42, "lowest_empty": -3.91}}, "dipole_e_Å": 0.53}, {"state": "the path's start", "is": "a minimum", "energy_eV": 0.0, "lengths_Å": {"H113–H114": 2.61, "In2–H113": 1.74, "N14–H114": 1.02}}, {"state": "the saddle", "is": "a saddle", "energy_eV": 1.53, "lengths_Å": {"H113–H114": 0.83, "In2–H113": 2.22, "N14–H114": 1.73}, "angles_deg": {"In2–H113–H114": 106, "N14–H114–H113": 168}, "imaginary_wavenumber_per_cm": 286, "stiff_vibrations_per_cm": [2933], "bonded_neighbours_Å": {"In2": "N6 2.05, N22 2.14, N23 2.14", "N14": "In10 2.06, In19 2.13, In18 2.13", "H113": "H114 0.83", "H114": "H113 0.83"}, "bader_charges_e": {"In2": 1.48, "N14": -1.43, "H113": -0.25, "H114": 0.21}, "gap_eV": {"r²SCAN+rVV10": 1.17, "HSE06-D3(BJ)": 1.8}, "dipole_e_Å": 0.55}, {"state": "the path's end", "is": "a minimum", "energy_eV": 1.48, "lengths_Å": {"H113–H114": 0.76, "In2–H113": 2.61, "N14–H114": 2.43}, "stiff_vibrations_per_cm": [4127], "bonded_neighbours_Å": {"In2": "N6 2.04, N23 2.12, N22 2.12", "N14": "In10 2.04, In18 2.11, In19 2.11", "H113": "H114 0.76", "H114": "H113 0.76"}, "bader_charges_e": {"In2": 1.46, "N14": -1.45, "H113": -0.07, "H114": 0.07}, "gap_eV": {"r²SCAN+rVV10": 1.19, "HSE06-D3(BJ)": 1.81}, "dipole_e_Å": 0.58}, {"state": "the surface after the step", "is": "a minimum", "bonded_neighbours_Å": {"In2": "N6 2.04, N23 2.12, N22 2.12", "N14": "In10 2.04, In19 2.11, In18 2.11"}, "bader_charges_e": {"In2": 1.42, "N14": -1.45}, "gap_eV": {"r²SCAN+rVV10": 1.18, "HSE06-D3(BJ)": 1.79}, "band_edges_from_the_vacuum_eV": {"r²SCAN+rVV10": {"highest_filled": -5.41, "lowest_empty": -4.24}, "HSE06-D3(BJ)": {"highest_filled": -5.73, "lowest_empty": -3.94}}, "dipole_e_Å": 0.52}, {"state": "the leaving gas", "is": "a molecule of H₂", "lengths_Å": {"H113–H114": 0.74}, "stiff_vibrations_per_cm": [4428], "bonded_neighbours_Å": {"H113": "H114 0.74", "H114": "H113 0.74"}, "bader_charges_e": {"H113": 0.0, "H114": 0.0}, "homo_lumo_gap_eV": {"r²SCAN+rVV10": 10.91, "HSE06-D3(BJ)": 11.49}}]}, "structures": {"about": "Positions in Å of the reacting groups and the atoms that hold them, with the vacuum along +z. The slab is periodic in its plane, so two bonded atoms may be printed a cell apart. The minima and saddles are r²SCAN+rVV10's.", "the path's start": "In2 5.31 2.93 15.00; N6 5.31 5.01 14.79; In10 5.31 -2.88 14.52; N14 5.31 -0.78 14.76; In18 3.49 0.02 13.84; In19 7.13 0.02 13.83; N22 3.58 2.15 13.80; N23 7.03 2.15 13.80; H113 5.31 2.03 16.50; H114 5.31 -0.47 15.74", "the saddle": "In2 5.31 2.94 14.66; N6 5.31 4.99 14.85; In10 5.31 -2.69 14.56; N14 5.31 -0.65 14.83; In18 3.52 -0.03 13.85; In19 7.10 -0.03 13.85; N22 3.54 2.12 13.77; N23 7.07 2.12 13.77; H113 5.31 1.44 16.29; H114 5.30 0.70 15.91", "the path's end": "In2 5.31 3.00 14.56; N6 5.31 5.02 14.84; In10 5.31 -2.70 14.55; N14 5.31 -0.68 14.83; In18 3.54 -0.04 13.88; In19 7.08 -0.04 13.88; N22 3.54 2.12 13.78; N23 7.07 2.12 13.78; H113 5.31 1.77 16.87; H114 5.31 1.12 16.47"}, "run_times": ["relaxations with the learned potential PET-MAD and D3(BJ) (114 atoms): 29 s on 8 vCPUs (AMD EPYC).", "search for the step's paths with the learned potential PET-MAD and D3(BJ) (114 atoms): 464 s on 16 vCPUs (AMD EPYC).", "r²SCAN+rVV10 relaxation in our DFT code, with the learned potential PET-MAD choosing the steps, 3 runs (112 to 114 atoms): 102 to 156 s each on 16 vCPUs (Intel Xeon).", "r²SCAN+rVV10 single point in our DFT code, with a search for lower electronic states, 7 runs (112 to 114 atoms): 104 to 458 s each on 16 vCPUs (AMD EPYC, AMD EPYC 9755, Intel Xeon).", "r²SCAN+rVV10 search for saddles and their ends in our DFT code, with the learned potential PET-MAD choosing the steps (114 atoms): 569 s on 16 vCPUs (Intel Xeon).", "r²SCAN+rVV10 relaxation of a molecule in our DFT code, with the learned potential PET-MAD choosing the steps (2 atoms): 21 s on 8 vCPUs (AMD EPYC).", "r²SCAN+rVV10 single point of a molecule in our DFT code, with a search for lower electronic states (2 atoms): 24 s on 8 vCPUs (AMD EPYC 9755).", "rev-vdW-DF2 single point of a molecule in our DFT code, with a search for lower electronic states (2 atoms): 15 s on 8 vCPUs (AMD EPYC 9755).", "RPBE single point of a molecule in our DFT code, with a search for lower electronic states (2 atoms): 8 s on 8 vCPUs (AMD EPYC 9755).", "HSE06-D3(BJ) single point of a molecule in our DFT code, with a search for lower electronic states (2 atoms): 11 s on 8 vCPUs (AMD EPYC).", "rev-vdW-DF2 single point in our DFT code, with a search for lower electronic states (114 atoms): 136 s on 16 vCPUs (AMD EPYC).", "RPBE single point in our DFT code, with a search for lower electronic states (114 atoms): 206 s on 16 vCPUs (AMD EPYC 9755).", "HSE06-D3(BJ) single point in our DFT code, with a search for lower electronic states (114 atoms): 24 s on one H100.", "rev-vdW-DF2 single points on 3 structures in our DFT code, with a search for lower electronic states (114 atoms): 307 s on 16 vCPUs (AMD EPYC).", "RPBE single points on 3 structures in our DFT code, with a search for lower electronic states (114 atoms): 646 s on 16 vCPUs (Intel Xeon).", "HSE06-D3(BJ) single points on 3 structures in our DFT code, with a search for lower electronic states (114 atoms): 72 s on one H100.", "r²SCAN+rVV10 force constants by finite differences in our DFT code, 4 runs (112 to 114 atoms): 1,344 to 2,470 s each on 16 vCPUs (AMD EPYC 9755, Intel Xeon).", "r²SCAN+rVV10 force constants by finite differences in our DFT code (2 atoms): 25 s on 8 vCPUs (AMD EPYC)."]}